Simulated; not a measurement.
{"material": "amorphous Ge₁₆As₉P₇Se₆₈", "nominal_atomic_percent": {"As": 9.0, "Ge": 16.0, "P": 7.0, "Se": 68.0}, "how_its_cells_were_made": "A learned potential (a NEP) cooled 6 melts of about 100 atoms (starting temperature 1200 K) at 0.7 K/ps, under 0.3 GPa, and another, PET-MAD, annealed them. VASP, in r²SCAN+rVV10 without spin, then relaxed each glass's atoms and volume at 0 K. The melts were cooled under a load, which was chosen to bring six trial glasses near their measured densities. So fast a quench leaves more disorder than a real glass has, and the composition may really crystallise or unmix.", "cell": "Number 6 of 6. One cell's values scatter about the glass's.", "atoms_in_the_cell": {"As": 9, "Ge": 16, "P": 7, "Se": 68}, "structure": {"method": "A learned potential's quench, last relaxed in r²SCAN+rVV10 by our DFT code.", "cubic_cell_side_angstrom": 14.525, "positions_angstrom": {"As": [[11.01, 10.93, 5.65], [2.71, 4.94, 6.56], [4.83, 7.03, 3.28], [6.15, 13.35, 1.08], [5.64, 6.98, 9.82], [6.75, 0.59, 6.33], [12.92, 13.04, 13.09], [8.98, 5.43, 9.44], [13.55, 6.0, 6.0]], "Ge": [[9.2, 3.02, 13.29], [3.95, 6.2, 14.52], [3.17, 13.25, 12.98], [8.41, 0.87, 1.67], [6.53, 4.22, 12.44], [0.1, 6.43, 8.99], [0.53, 0.9, 14.51], [1.37, 0.74, 10.93], [10.4, 8.55, 1.0], [11.73, 6.94, 3.23], [11.5, 1.28, 8.79], [3.01, 1.61, 5.6], [5.64, 3.93, 4.64], [6.11, 10.09, 10.98], [8.71, 11.11, 2.96], [4.39, 10.51, 7.48]], "P": [[1.3, 4.25, 0.03], [0.12, 13.79, 5.88], [0.81, 6.43, 12.2], [8.23, 2.45, 9.1], [11.84, 10.11, 12.6], [1.01, 10.49, 6.03], [8.02, 10.55, 7.83]], "Se": [[13.93, 6.17, 2.76], [9.15, 9.61, 4.8], [14.23, 5.86, 14.07], [7.46, 2.43, 4.92], [12.17, 1.83, 6.52], [11.15, 8.12, 13.28], [0.17, 2.81, 1.39], [14.04, 4.4, 4.31], [3.79, 11.05, 13.67], [7.23, 1.94, 12.57], [6.61, 5.4, 3.07], [8.59, 5.3, 12.96], [1.32, 12.97, 11.52], [6.3, 11.82, 6.93], [10.51, 12.71, 2.8], [7.6, 7.15, 8.39], [13.98, 10.55, 7.71], [12.12, 9.22, 2.46], [5.6, 4.61, 10.31], [6.18, 1.77, 8.35], [1.01, 0.86, 4.51], [10.81, 11.8, 13.64], [4.54, 14.34, 5.71], [2.43, 5.42, 1.64], [14.46, 8.19, 11.36], [14.46, 1.85, 12.44], [3.59, 3.07, 3.82], [9.4, 0.03, 3.69], [5.17, 7.94, 1.06], [9.69, 12.03, 7.39], [11.14, 6.32, 5.41], [7.97, 11.25, 10.06], [8.3, 13.67, 0.06], [6.0, 11.39, 13.0], [4.82, 14.11, 11.51], [0.67, 4.75, 10.78], [6.61, 12.15, 3.19], [12.32, 9.17, 6.76], [2.93, 7.22, 12.61], [13.96, 10.79, 12.89], [5.12, 5.21, 6.55], [11.25, 2.22, 12.41], [2.59, 6.49, 8.32], [5.8, 8.86, 4.51], [13.67, 4.42, 7.73], [11.04, 6.68, 9.2], [9.82, 2.65, 1.05], [11.67, 3.18, 10.29], [4.46, 8.36, 6.45], [12.4, 14.24, 5.54], [0.34, 0.95, 8.8], [13.55, 13.74, 0.77], [11.68, 10.1, 10.34], [2.76, 2.7, 7.68], [9.99, 6.34, 1.72], [6.52, 7.92, 11.88], [9.1, 3.93, 7.56], [2.43, 11.87, 7.18], [6.06, 1.08, 1.9], [0.15, 11.96, 4.49], [2.79, 0.22, 0.28], [13.0, 14.07, 9.42], [8.44, 9.85, 0.95], [5.0, 4.11, 14.22], [9.85, 8.7, 9.79], [4.05, 10.16, 9.85], [3.59, 1.57, 11.19], [9.28, 0.43, 8.79]]}}, "density": {"method": "The volume that VASP's r²SCAN+rVV10 gave after the learned potential's quench.", "known_error": "It was about 4% under the measured density in 32 chalcogenide glasses and films.", "g_per_cm3": 4.02}, "thermal_conductivity": {"method": "Calculated by the harmonic theory of Allen and Feldman, in r²SCAN+rVV10 without spin, by our plane-wave PAW DFT code. That relaxed the cell's atoms again at its volume, to 0.003 eV/Å, and found its force constants by perturbation theory, at 300 eV and Γ. They were interpolated to 4×4×4 wavevectors, with the long-ranged forces of the Born charges. A mode's diffusivity sums its couplings to the others by the heat flux, and we gave that sum's delta function a Gaussian's standard deviation of 0.41 meV, which is four spacings of the lower half of the modes. The modes have Bose–Einstein statistics, and the structure is frozen at every temperature. Anharmonicity, the long free paths of sound waves, any electrons' heat and a film's interfaces are left out.", "known_error": "It usually reads low, and it failed its check on changes. For about 35 chalcogenide glasses and films at room temperature, it gave a median of about 0.75 of the measured value, and 0.6 to 1.15 for eight in ten. Most bulk selenides read about 0.7, as did Ge₂Sb₂Te₅, the best-measured film, while one laboratory's films and two Te-rich glasses mostly read high. It followed the changes among bulk Ge–Ga–Se glasses, but among like tellurides it did worse than assuming none. Other temperatures are unchecked, and many such glasses soften or crystallise below 600 K.", "at_300_k_w_per_m_k": 0.139, "along_x_y_and_z_at_300_k_w_per_m_k": [0.146, 0.136, 0.136], "by_temperature_w_per_m_k": {"100 K": 0.126, "150 K": 0.133, "200 K": 0.137, "250 K": 0.138, "300 K": 0.139, "400 K": 0.14, "500 K": 0.141, "600 K": 0.141}}, "dielectric_response": {"method": "Perturbation theory in r²SCAN+rVV10 by our DFT code, on one shifted k-point, with the ions' part from the harmonic modes at Γ. One soft mode can dominate that part in a cell.", "known_error": "These weren't checked against measurements, and defect levels in a quenched cell's gap can inflate them. In 99 chalcogenide cells the electronic constant was a median 6% above that of a method in VASP, and the static one 9%.", "electronic_dielectric_constant": 6.85, "static_dielectric_constant": 9.24, "mean_born_charges_e": {"As": 1.64, "Ge": 2.42, "P": 1.61, "Se": -0.95}}, "run_times": ["r²SCAN+rVV10 relaxation, perturbation theory with a field and Allen–Feldman sums in our DFT code (100 atoms): 1,154 s on 16 vCPUs (AMD EPYC)."]}